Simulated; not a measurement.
{"material": "amorphous SiO₂/largely crystalline HfO₂ with an oxide layer of 50% Ac and 50% Ce, at 3.6×10¹⁴ cations/cm²", "family": "thinner and thicker dipole layers between amorphous silica and largely crystalline hafnia", "design": {"dopant": "Ce", "codopant": "Ac", "share": 50, "cations": 4}, "added_cations_1e14_per_cm2": {"Ac": 1.81, "Ce": 1.81}, "method": "Learned potentials made this structure. NEP89 quenched the two films, and PET-MAD relaxed them, and then, with every mass set to 25 u, melted the middle of the stack at 5000 K, held it at 3200 K for 4.5 ps, cooled it to 1400 K in 9 ps and then to 100 K, and relaxed it. r²SCAN at 500 eV (PAW, Γ point, dipole correction) then relaxed it for up to 12 steps, towards 0.12 eV/Å. Atoms tagged 0 stayed where the potentials put them, and those tagged 2 moved as one body. The undoped stacks' and crystalline oxides' values were calculated beforehand in the DFT code, with the same PAW files. A threshold shift is the vacuum step of a blank, which is the same stack with a layer of HfO₂, less this stack's. The blank's layer has as many cations as this one. What HSE06 adds to the blank is taken from a blank with eight. No cell was tested for whether bonds still join the silica to the hafnia.", "check_against_measurements": "At this dose the method failed its check. With La, Al and Y, mean shifts from the blank were 0.165 V off, where predicting no shift gives 0.166, though the three came out in the measured order. From the stack with no layer, which wasn't the check's zero, they were 0.05 V off. The measured values were interpolated or scaled from other doses, and the other elements and quantities are unchecked at this one. No measured shift was compared for Ac. No measured shift was compared for Ce.", "limits": "There is no silicon channel, gate metal or fixed charge, and the layer was put at the interface by hand. The potentials have no explicit long-range electrostatics. PET-MAD's energies favour large dipoles more than r²SCAN's do, so it probably exaggerates differences between layers. The slab's free faces can set its gap. The melt's height is fixed by an assumed volume for each oxide, which the added thickness mostly repeats.", "note": "This is one small glass. Its step scatters from glass to glass by 0.6 to 1.2 V, depending on the layer, so only the mean of many is a prediction. A state's shares are as the DFT code divides it among the atoms, and another division would give other shares.", "zero_of_the_shifts": "The blank only adds HfO₂ to HfO₂, which should shift nothing, yet its vacuum step lies 0.21 ± 0.05 V from that of the stack with no layer, for an unknown cause. So the zero of these shifts is unsure by about that much, and those from the blank were mostly more negative than the measured ones.", "threshold_shift_of_all_cells_V": {"mean": -0.385, "standard_error": 0.079, "cells": 124, "mean_from_the_stack_with_no_layer": -0.179}, "left_out_of_the_mean_because": "the gap was under 0.2 eV", "r2SCAN": {"vacuum_step_hafnia_less_silica_eV": -2.643, "slab_gap_eV": 0.026, "highest_filled_state_shares": {"O": 0.96, "Si": 0.04, "Hf": 0.0, "Ac": 0.0, "Ce": 0.0}, "lowest_empty_state_shares": {"O": 0.03, "Si": 0.0, "Hf": 0.0, "Ac": 0.0, "Ce": 0.97}, "threshold_shift_V": 1.196, "largest_force_left_eV_per_angstrom": 0.109, "dopants": {"Ac": {"effective_coordination_number": 7.31, "oxygen_bond_angstrom": 2.623, "share_of_its_oxygens_on_Si": 0.0, "share_of_its_oxygens_on_Hf": 1.0}, "Ce": {"effective_coordination_number": 4.5, "oxygen_bond_angstrom": 2.249, "share_of_its_oxygens_on_Si": 0.55, "share_of_its_oxygens_on_Hf": 0.64}}, "Si_O_Si_bridges": 42, "oxygens_on_one_Si": 12, "O_O_bonds": 0}, "structure_from_the_learned_potentials": {"cell_angstrom": [10.5, 10.5, 28.0], "elements": "O Si O O O O Si O O O Si O O Si O O Si Si Si O O Si O O O Si Si O Si O O O Si O O Si Si O O Si O Si O Si O O O O Si Si O O Si O O Si O O Si O O O O O O O Si O O O Si O O O Hf O O O O O Hf O O Hf O O Hf O O O Hf O O O Hf O O O Hf O Hf O O O O O O O O O O O Hf O O Hf Hf Hf O O Hf O O Hf Hf Hf Hf Hf Hf Hf O O O Hf Hf Hf O O O O O O Hf O Ac Ac O O Ce O O O O O Ce", "tags": "01001000101100110111010010110011010010011000100000010010000101110110111111221222111211221221211221211122211212222211212222212122211111112111121211111111111", "positions_angstrom": [[7.891, 5.193, 6.327], [9.24, 1.217, 10.606], [6.822, 0.282, 8.056], [1.609, 0.13, 8.007], [4.0, 1.745, 11.907], [0.536, 1.276, 5.885], [8.693, 3.921, 6.991], [8.406, 7.182, 8.028], [3.335, 0.694, 14.849], [0.491, 7.145, 7.92], [8.89, 4.972, 10.021], [7.9, 1.823, 9.881], [2.058, 3.404, 5.377], [9.74, 7.282, 8.967], [10.006, 6.123, 10.02], [6.694, 8.48, 9.878], [4.563, 2.6, 8.265], [3.421, 9.776, 14.002], [0.176, 3.337, 12.092], [5.134, 4.32, 12.93], [5.439, 8.671, 7.76], [0.936, 4.732, 14.743], [3.94, 5.146, 5.238], [1.858, 6.798, 5.647], [2.277, 8.798, 14.653], [4.308, 0.776, 5.937], [6.929, 7.218, 10.877], [3.49, 9.853, 12.376], [6.03, 9.64, 8.91], [7.02, 7.79, 5.854], [8.786, 10.338, 11.359], [3.903, 3.006, 9.709], [7.302, 1.797, 8.323], [9.762, 8.628, 9.843], [4.41, 7.724, 5.492], [0.564, 7.515, 6.324], [9.373, 8.81, 11.403], [9.622, 7.086, 5.696], [4.414, 2.258, 5.188], [2.936, 2.478, 10.872], [5.383, 3.516, 15.98], [1.221, 1.483, 8.809], [6.127, 2.892, 8.363], [3.434, 6.524, 5.974], [9.577, 10.296, 14.458], [3.928, 3.719, 7.311], [5.436, 10.142, 5.579], [4.317, 1.161, 7.528], [8.194, 6.815, 6.447], [3.628, 3.622, 5.722], [8.135, 2.38, 7.039], [3.641, 6.401, 13.548], [0.884, 2.815, 6.306], [3.536, 6.479, 7.584], [10.19, 1.296, 9.293], [1.424, 10.497, 6.385], [8.848, 4.271, 8.551], [2.868, 0.084, 5.649], [5.616, 8.594, 6.143], [10.096, 1.843, 11.859], [0.703, 9.109, 6.066], [8.077, 7.882, 11.863], [1.804, 3.408, 11.651], [4.98, 10.404, 9.999], [10.112, 3.799, 6.217], [2.061, 1.341, 10.172], [5.093, 5.942, 12.979], [1.507, 2.741, 7.822], [5.586, 6.789, 11.677], [7.494, 5.767, 10.336], [4.664, 0.199, 11.578], [4.763, 9.027, 14.551], [9.082, 2.173, 16.531], [4.982, 1.116, 17.14], [10.174, 0.61, 21.283], [8.426, 9.994, 20.996], [10.229, 0.674, 19.15], [6.674, 9.672, 22.807], [8.425, 7.27, 20.804], [8.421, 2.021, 20.796], [7.319, 3.002, 15.777], [7.465, 3.445, 17.887], [0.021, 8.574, 12.484], [4.923, 8.525, 22.385], [3.406, 6.01, 19.119], [6.656, 8.56, 18.831], [1.422, 8.526, 22.388], [1.422, 4.748, 20.998], [8.388, 10.473, 17.508], [4.923, 9.995, 20.993], [8.422, 3.272, 22.382], [8.703, 7.693, 14.559], [8.424, 4.746, 20.996], [8.151, 4.801, 15.596], [5.156, 7.179, 18.657], [3.174, 1.979, 22.752], [3.178, 7.23, 22.761], [6.932, 8.921, 16.001], [6.673, 5.859, 21.287], [0.108, 3.805, 13.647], [7.352, 6.816, 15.679], [10.068, 3.28, 18.749], [4.921, 4.747, 20.997], [6.67, 7.231, 22.755], [6.672, 1.98, 22.75], [0.012, 5.958, 18.769], [0.425, 4.657, 16.352], [4.919, 7.272, 20.801], [6.333, 5.714, 19.196], [4.921, 2.021, 20.796], [10.17, 1.978, 22.755], [1.422, 9.996, 20.995], [3.173, 0.61, 21.281], [1.42, 7.274, 20.806], [2.571, 6.608, 16.546], [6.294, 10.031, 17.573], [8.424, 8.524, 22.387], [10.032, 0.299, 16.252], [3.172, 9.672, 22.808], [1.42, 2.023, 20.798], [4.922, 3.272, 22.382], [10.175, 9.671, 22.811], [10.17, 7.229, 22.764], [1.286, 2.089, 18.697], [10.172, 5.862, 21.29], [3.284, 0.194, 17.044], [1.421, 3.274, 22.384], [6.675, 0.608, 21.28], [3.172, 5.862, 21.289], [9.231, 4.74, 17.494], [5.402, 6.658, 16.708], [2.932, 0.841, 18.974], [1.348, 1.077, 16.879], [8.528, 1.78, 18.64], [1.838, 5.509, 17.943], [3.99, 7.266, 15.288], [6.672, 4.42, 22.81], [2.512, 3.607, 18.155], [0.732, 6.277, 14.365], [6.724, 0.948, 19.143], [4.298, 9.048, 17.53], [10.172, 4.419, 22.812], [0.152, 8.17, 14.438], [3.171, 4.42, 22.812], [9.277, 8.345, 18.666], [5.062, 3.42, 18.582], [9.516, 4.094, 11.224], [8.381, 6.57, 17.424], [7.321, 9.893, 13.953], [6.919, 1.397, 14.684], [5.996, 6.48, 14.238], [0.04, 8.877, 16.547], [2.418, 4.042, 14.78], [6.027, 0.03, 12.401], [4.137, 2.938, 14.262]]}, "structure_after_r2SCAN": {"cell_angstrom": [10.5, 10.5, 28.0], "elements": "O Si O O O O Si O O O Si O O Si O O Si Si Si O O Si O O O Si Si O Si O O O Si O O Si Si O O Si O Si O Si O O O O Si Si O O Si O O Si O O Si O O O O O O O Si O O O Si O O O Hf O O O O O Hf O O Hf O O Hf O O O Hf O O O Hf O O O Hf O Hf O O O O O O O O O O O Hf O O Hf Hf Hf O O Hf O O Hf Hf Hf Hf Hf Hf Hf O O O Hf Hf Hf O O O O O O Hf O Ac Ac O O Ce O O O O O Ce", "tags": "01001000101100110111010010110011010010011000100000010010000101110110111111221222111211221221211221211122211212222211212222212122211111112111121211111111111", "positions_angstrom": [[7.891, 5.193, 6.327], [9.248, 1.228, 10.603], [6.822, 0.282, 8.056], [1.609, 0.13, 8.007], [3.994, 1.756, 11.867], [0.536, 1.276, 5.885], [8.693, 3.921, 6.991], [8.406, 7.182, 8.028], [3.532, 0.694, 14.704], [0.491, 7.145, 7.92], [8.893, 4.984, 10.014], [7.899, 1.814, 9.885], [2.058, 3.404, 5.377], [9.74, 7.282, 8.967], [10.008, 6.14, 10.03], [6.756, 8.527, 9.858], [4.563, 2.6, 8.265], [3.588, 9.76, 13.897], [0.194, 3.359, 12.058], [5.236, 4.351, 12.777], [5.439, 8.671, 7.76], [1.117, 4.719, 14.635], [3.94, 5.146, 5.238], [1.858, 6.798, 5.647], [2.463, 8.821, 14.627], [4.308, 0.776, 5.937], [6.96, 7.251, 10.836], [3.556, 9.825, 12.276], [6.03, 9.64, 8.91], [7.02, 7.79, 5.854], [8.84, 10.337, 11.372], [3.904, 3.021, 9.696], [7.302, 1.797, 8.323], [9.76, 8.663, 9.774], [4.41, 7.724, 5.492], [0.564, 7.515, 6.324], [9.445, 8.812, 11.343], [9.622, 7.086, 5.696], [4.414, 2.258, 5.188], [2.928, 2.494, 10.841], [5.65, 3.435, 15.791], [1.221, 1.483, 8.809], [6.127, 2.892, 8.363], [3.434, 6.524, 5.974], [9.779, 10.212, 14.278], [3.928, 3.719, 7.311], [5.436, 10.142, 5.579], [4.317, 1.161, 7.528], [8.194, 6.815, 6.447], [3.628, 3.622, 5.722], [8.135, 2.38, 7.039], [3.809, 6.408, 13.574], [0.884, 2.815, 6.306], [3.536, 6.479, 7.584], [10.192, 1.302, 9.292], [1.424, 10.497, 6.385], [8.848, 4.271, 8.551], [2.868, 0.084, 5.649], [5.616, 8.594, 6.143], [10.102, 1.865, 11.85], [0.703, 9.109, 6.066], [8.125, 7.912, 11.824], [1.802, 3.443, 11.58], [4.982, 10.422, 9.955], [10.112, 3.799, 6.217], [2.067, 1.337, 10.166], [5.214, 5.966, 12.895], [1.507, 2.741, 7.822], [5.586, 6.873, 11.593], [7.506, 5.786, 10.331], [4.698, 0.232, 11.524], [4.952, 9.029, 14.404], [9.368, 2.141, 16.369], [5.204, 0.981, 16.935], [10.453, 0.508, 21.088], [8.706, 9.892, 20.801], [10.483, 0.573, 18.961], [6.954, 9.57, 22.612], [8.704, 7.168, 20.609], [8.701, 1.918, 20.601], [7.584, 2.928, 15.612], [7.7, 3.342, 17.71], [0.153, 8.528, 12.334], [5.203, 8.422, 22.19], [3.686, 5.881, 18.949], [6.884, 8.491, 18.653], [1.702, 8.424, 22.193], [1.702, 4.646, 20.803], [8.609, 10.423, 17.286], [5.202, 9.893, 20.798], [8.702, 3.169, 22.187], [8.939, 7.61, 14.416], [8.704, 4.643, 20.801], [8.388, 4.736, 15.446], [5.432, 7.077, 18.482], [3.454, 1.877, 22.557], [3.458, 7.128, 22.566], [7.129, 8.828, 15.815], [6.953, 5.757, 21.092], [0.182, 3.809, 13.615], [7.594, 6.716, 15.504], [10.324, 3.189, 18.59], [5.201, 4.645, 20.802], [6.95, 7.129, 22.56], [6.952, 1.877, 22.555], [0.225, 5.865, 18.685], [0.632, 4.66, 16.244], [5.199, 7.17, 20.606], [6.615, 5.611, 19.008], [5.201, 1.919, 20.601], [10.449, 1.876, 22.56], [1.702, 9.894, 20.8], [3.452, 0.508, 21.086], [1.7, 7.172, 20.611], [2.759, 6.593, 16.474], [6.543, 9.952, 17.387], [8.704, 8.422, 22.192], [10.252, 0.264, 16.037], [3.452, 9.57, 22.613], [1.699, 1.921, 20.603], [5.201, 3.169, 22.187], [10.454, 9.568, 22.616], [10.45, 7.126, 22.569], [1.536, 1.995, 18.498], [10.452, 5.759, 21.095], [3.505, 0.072, 16.859], [1.701, 3.172, 22.189], [6.955, 0.506, 21.085], [3.452, 5.76, 21.094], [9.441, 4.675, 17.375], [5.642, 6.527, 16.544], [3.196, 0.751, 18.784], [1.588, 0.99, 16.702], [8.782, 1.694, 18.456], [2.056, 5.436, 17.832], [4.2, 7.295, 15.279], [6.952, 4.318, 22.615], [2.733, 3.531, 17.96], [0.968, 6.259, 14.228], [6.978, 0.868, 18.96], [4.51, 8.891, 17.307], [10.452, 4.317, 22.617], [0.352, 8.14, 14.292], [3.451, 4.318, 22.617], [9.551, 8.288, 18.487], [5.277, 3.32, 18.394], [9.514, 4.108, 11.218], [8.623, 6.514, 17.254], [7.462, 9.805, 13.78], [7.231, 1.284, 14.588], [6.256, 6.476, 14.043], [0.259, 8.847, 16.372], [2.573, 3.995, 14.649], [6.056, 0.158, 12.354], [4.317, 2.913, 14.117]]}, "run_times": ["melt and quench of 2 cells with the learned potential PET-MAD, 64 runs (155 atoms): 1,849 to 4,348 s each on 4 vCPUs (AMD EPYC, Intel Xeon).", "r²SCAN relaxation, 128 runs (155 atoms): 403 to 8,822 s each on 16 vCPUs (AMD EPYC, Intel Xeon).", "HSE06 single point, 4 runs (155 atoms): 722 to 1,228 s each on 16 vCPUs (AMD EPYC, Intel Xeon)."]}